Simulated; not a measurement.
{"formula": "AlNbO4", "space_group": "C2/m", "property": "surface energy and band edges", "of": {"face": "(0 0 1)", "termination": "O, with AlO at 0.35 Å beneath it as cut"}, "method": {"name": "r²SCAN on a slab, with HSE06 for the band edges that are marked so", "program": "dft", "known_error": "In our tests on ten faces, ionisation energies were on average 0.4 eV off in HSE06 and 0.8 in r²SCAN, and up to 1.1 and 1.7 too low (MgO), and seven faces' affinities 0.3 and 0.4 eV off on average, and up to 0.9 and 1.2; the surface energy is untested."}, "notes": ["The cut breaks 9.0 Al–O (1.93 Å) and 9.0 Nb–O (2.67 Å) bonds per nm², for the two new faces together.", "The slab is bare and stoichiometric. A learned potential (PET-OMat) chose its cut and starting positions, from which r²SCAN relaxed it, with its middle held. A reconstruction may have been missed.", "The remaining notes are on the crystal's structure and ground state.", "A crystal with this formula and space group has been made, but this one began from another, predicted structure, and needn't have the same arrangement of atoms.", "In a wide-gap oxide of Ti, V, Nb, Ta, Mo or W, the gap in r²SCAN is typically 0 to 15% below the measured edge of absorption, by our tests."], "caution": "The crystal's structure or ground state is in some doubt; see the notes after the results.", "structure": {"cell": {"a": 11.828, "b": 3.769, "c": 6.611, "beta": 105.91}, "sites": [["Al", "4i", 0.0994, 0, 0.1814], ["Nb", "4i", 0.1905, 0, 0.7521], ["O", "4i", 0.0624, 0, 0.8778], ["O", "4i", 0.1291, 0, 0.4748], ["O", "4i", 0.2659, 0, 0.1721], ["O", "4i", 0.3651, 0, 0.8056]], "relaxed_in": "r²SCAN", "starting_structure": "a calculated one from the Materials Project", "slab": {"atoms": 36, "thickness_A": 19.1, "surface_cell": {"a": 3.77, "b": 6.21, "gamma": 107.7}}}, "values": {"surface_energy_J_per_m2": 0.59, "ionisation_energy_eV": 7.22, "electron_affinity_eV": 3.67, "ionisation_energy_hse06_eV": 7.98, "electron_affinity_hse06_eV": 3.31, "gap_at_face_eV": 3.55, "tensile_surface_stress_averaged_over_directions_N_per_m": 3.0, "outer_atoms_move_out_from_slab_middle_A": {"O": -0.04}}, "ground_state": {"method": "r²SCAN", "program": "dft", "energy_above_hull_meV_per_atom": 51, "magnetic_order": "none"}, "notes_on_the_results": {"notes": ["The remaining notes are on the crystal's structure and ground state.", "The crystal lies 51 meV per atom above another structure of this formula, one from the Materials Project in space group C2/m too but with its atoms arranged differently."]}, "run_times": {"this_property": ["The learned potential PET-OMat, first guess at the structure, which DFT may not use (12 atoms): 10 s on 4 vCPUs (AMD EPYC).", "The learned potential PET-OMat, screening and relaxations of candidate slabs, 3 runs (at most 128 atoms): from 66 s (1 face) to 7.3 min (15 faces) on 16 vCPUs (AMD EPYC), summing to 11 min.", "r²SCAN relaxation in a fixed cell, 6 runs (cell with vacuum): from 11 s (24 atoms, 15 k-points, 6 steps) to 37 s (108 atoms, 6 k-points, 8 steps) on 16 vCPUs (AMD EPYC), summing to 2.4 min.", "r²SCAN single point, 6 runs: from 8 s (24 atoms, 8 k-points, cell with vacuum) to 19 s (48 atoms, 4 k-points, cell with vacuum) on 4 vCPUs (AMD EPYC), summing to 84 s.", "r²SCAN single point, 6 runs (cell with vacuum): from 14 s (72 atoms, 4 k-points) to 32 s (108 atoms, 8 k-points) on 16 vCPUs (AMD EPYC), summing to 2.2 min.", "r²SCAN single point with band energies, 3 runs (cell with vacuum): from 21 s (36 atoms, 36 k-points, bands at 32 k-points) to 62 s (108 atoms, 8 k-points, bands at 17 k-points) on 16 vCPUs (AMD EPYC), summing to 2.1 min.", "r²SCAN single point with band energies, 2 runs (12 atoms, bands at 1 k-point): 7 s (36 k-points) and 7 s (64 k-points) on 4 vCPUs (AMD EPYC).", "HSE06 single point with band energies (12 atoms, 36 k-points, bands at 4 k-points): 9 s on 16 vCPUs (AMD EPYC).", "HSE06 single point, 3 runs (cell with vacuum): from 18 s (24 atoms, 8 k-points) to 1.7 min (72 atoms, 4 k-points) on 16 vCPUs (AMD EPYC), summing to 2.7 min.", "Together these used 5.5 vCPU-hours.", "These runs were for 3 cuts of its faces together."]}}